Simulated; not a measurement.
{"formula": "SrZn2(AsO4)2", "space_group": "P2_1/c", "property": "point defect", "of": {"defect": "Sr on Zn's site", "site": ["Zn", "4e", 0.4276, 0.0735, 0.7217]}, "method": {"name": "DD-RSH-CAM supercell at one k-point, with the atoms held where r²SCAN left them after a search in PBEsol, and corrected for its size", "program": "VASP 6.6.1, with our DFT code for the band gap and the permittivities, and pydefect 0.10.1 for the correction"}, "notes": ["VASP then ran DD-RSH-CAM on four of the defect's structures and on the perfect cell, with the atoms held. Those are the states that were stable in r²SCAN or might become so, and the hybrid hasn't tested any other charge. The valence-band top is the perfect cell's highest level, moved by r²SCAN's step from its k-point to the true top, and the gap of 7.7 eV is DD-RSH-CAM's by our DFT code. DD-RSH-CAM's share of exact exchange falls from 100% at short range to 35% at long range, which is the inverse of the crystal's electronic permittivity, and is half way between at 0.4 Å.", "An electron that might trap itself beside it wasn't sought. This Sr has no valence electron left to give once the defect's charge is 0, so at +2 the further holes are on the host's atoms. Only the nearest neighbours are listed, so longer bonds may be left out.", "The remaining notes are on the crystal's structure and ground state.", "The gap in r²SCAN is typically 20 to 30% too narrow, by our tests."], "caution": "Some of these results are doubtful; see the notes after them.", "structure": {"cell": {"a": 8.597, "b": 9.753, "c": 9.278, "beta": 92.06}, "sites": [["Sr", "4e", 0.2487, 0.0834, 0.1149], ["Zn", "4e", 0.0769, 0.6851, 0.0485], ["Zn", "4e", 0.4276, 0.0735, 0.7217], ["As", "4e", 0.0595, 0.0827, 0.7512], ["As", "4e", 0.4503, 0.7033, 0.062], ["O", "4e", 0.0195, 0.0647, 0.312], ["O", "4e", 0.0607, 0.6255, 0.6151], ["O", "4e", 0.0693, 0.2002, 0.6189], ["O", "4e", 0.2382, 0.0664, 0.8324], ["O", "4e", 0.2832, 0.6322, 0.0002], ["O", "4e", 0.4164, 0.2056, 0.5677], ["O", "4e", 0.4283, 0.6331, 0.6186], ["O", "4e", 0.4746, 0.1037, 0.3025]], "relaxed_in": "r²SCAN", "starting_structure": "a measured one from the Crystallography Open Database"}, "values": {"host_band_gap_eV": 7.7, "stable_charges": [2, 1, 0], "transition_levels": [{"charges": "+2/+1", "above_valence_band_eV": 1.37, "below_conduction_band_eV": 6.33}, {"charges": "+1/0", "above_valence_band_eV": 2.31, "below_conduction_band_eV": 5.39}]}, "ground_state": {"method": "r²SCAN", "program": "our DFT code", "energy_above_hull_meV_per_atom": 0, "magnetic_order": "none"}, "notes_on_the_results": {"notes": ["Charges from +4 to −2 were calculated, in a supercell of 104 atoms whose images lie 12.4 Å apart. There, at one mean-value k-point, away from Γ, VASP relaxed 22 defect structures with PBEsol, and then, with r²SCAN, the best at each charge that the defect held. A relaxation stops, often at its first step in the second functional, once it is predicted to gain under 4 meV more in the first or 8 meV in the second, and that gain is counted. One that runs out of steps may have up to 50 meV left. The size correction (after Kumagai and Oba) uses a static permittivity of 7.1 to 7.6 by axis. Of two sites it is on the one that is lowest at a charge of 0, by 0.26 eV in PBEsol. Its other charges were started only there, and on another site its levels may differ.", "As the Fermi level rises through the gap, the defect's charge goes from +2 to +1, then 0. (+2/+1) lies 1.37 eV above the valence-band top and 6.33 eV below the conduction-band bottom. (+1/0) lies 2.31 eV above the valence-band top and 5.39 eV below the conduction-band bottom. No negative state was found to be stable in the gap.", "Counting from the valence-band top, the study from r²SCAN's energies, in HSE06's gap of 5.1 eV, has (+1/0) at 1.15 eV. That puts (+1/0) 3.92 eV below HSE06's conduction-band bottom. That study's energy at a charge of +1 isn't plain r²SCAN's, whose self-interaction tends to spread a carrier. The trapped hole's energy is taken from its orbital, as calculated in the same structure without that carrier.", "At a charge of 0, it has 5 O at 2.38 to 2.63 Å, where Zn had 4 O at 1.92 to 1.98 Å, and lies 0.4 Å off the site, and 2 O atoms have moved 0.6 to 0.8 Å away from the defect's site. At a charge of +1, with one unpaired electron and 79% of the atoms' spin on one O, it has 6 O at 2.37 to 2.88 Å, where Zn had 4 O at 1.92 to 1.98 Å, and lies 0.4 Å off the site, and 2 O atoms have moved 0.7 to 0.8 Å away from the defect's site. At a charge of +2, it has 7 O at 2.39 to 2.77 Å, where Zn had 4 O at 1.92 to 1.98 Å, and lies 0.6 Å off the site, and 3 O atoms have moved 0.8 to 1.1 Å off their sites, and two O have formed a bond of 1.50 Å.", "At a charge of +2, DD-RSH-CAM leaves a force of 2.6 eV/Å, net of any in the perfect cell, on an atom, so that state might gain up to some tenths of an eV by relaxing. With self-interaction taken out, the study in r²SCAN traps a hole 1.15 eV from the valence-band top, at a charge of +1. Methods can differ by half an eV or more on such a carrier, even on one structure.", "In the study in r²SCAN, the last hole at a charge of +2 is bound hardly more deeply, if at all, than one that traps itself in the perfect crystal, which gains 0.87 eV with its self-interaction avoided. So it may belong or pass to the host, and that charge may not be stable. In our tests on nine oxides of Zn, Cd or main-group metals, DD-RSH-CAM's gap was always wider than the measured one, by 0.7 eV on average. So this gap may be too wide, and levels may lie nearer one edge or both than is given."], "on_the_method": {"known_error": "This sort of defect wasn't checked systematically, but donors' levels deeper than 0.1 eV were 0.4 eV from measured ones on average, and anion vacancies' 0.2 eV."}}, "run_times": {"this_property": ["Our DFT code, r²SCAN DFPT permittivity and Born charges with their ground state (52 atoms, 16 k-points, further k-points of its own for the field's response): 70 s on 16 vCPUs (AMD EPYC).", "Our DFT code, RPA@r²SCAN dielectric matrix at one q-point with its ground state (52 atoms, 1 k-point, 3,243 empty bands, 100 eV screening cutoff): 3.5 min on 16 vCPUs (AMD EPYC).", "Our DFT code, DD-RSH-CAM single point (52 atoms, 8 k-points): 4.0 min on 32 vCPUs (AMD EPYC).", "Our DFT code, r²SCAN single point (52 atoms, 16 k-points): 14 s on 16 vCPUs (AMD EPYC).", "Our DFT code, HSE06 single point (52 atoms, 8 k-points): 3.6 min on 32 vCPUs (AMD EPYC).", "Our DFT code, r²SCAN single point with band energies (52 atoms, 36 k-points, bands at 4 k-points): 24 s on 16 vCPUs (AMD EPYC).", "Our DFT code, r²SCAN DFPT Γ-point phonons, permittivity and Born charges with their ground state (52 atoms, 16 k-points, further k-points of its own for the field's response): 5.8 min on 16 vCPUs (AMD EPYC).", "pydefect, finite-size charge corrections, 32 runs: 2 to 4 s each on 4 vCPUs, summing to 76 s.", "Its runs, timed or not, include those on the perfect crystal, and the semilocal search for the defect's structures."]}}